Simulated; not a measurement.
{"formula": "Fr2SnPoS2", "space_group": "C2/m", "property": "relaxed structure and formation energy", "method": {"name": "r²SCAN+rVV10", "program": "our DFT code", "known_error": "On compounds with a large volume per atom in our tests, it missed measured formation enthalpies by 0.06 eV per atom and volumes by 1.7% on average."}, "notes": ["The values with spin–orbit coupling rest on a further run, with no atom moved. All the others leave it out. In our tests on six compounds, our DFT code and VASP differed by 0.01 eV per atom on average in the coupling's effect on the formation energy.", "The hull is built from a list of measured and predicted phases of these elements, in the same method. Most of those were relaxed by a learned potential and then loosely by DFT, which in a few left the potential's cell as it was.", "The density takes Po's mass number as 209.", "A label such as Fr1 counts that element's sites, in the structure's order.", "Our list of phases has no other structure of this formula, so none was compared.", "Nearly all the compounds of Fr and Po from which the hull is built are copies of like elements' compounds, so a missing competing phase is likelier than usual.", "Polonium and francium have no stable isotopes, so this crystal is radioactive.", "Without spin–orbit coupling, the gap in r²SCAN+rVV10 of a compound of Pb, Bi or Po can be far wider than the real one, as it is in PbTe and Bi₂Te₃.", "With spin–orbit coupling a gap in r²SCAN+rVV10 is usually too narrow, so it needn't be nearer the real one than the gap without."], "values": {"formation_energy_eV_per_atom": -0.966, "energy_above_hull_meV_per_atom": 11, "band_gap_eV": 1.42, "gap_is_direct": false, "least_direct_gap_eV": 1.56, "density_g_per_cm3": 5.66, "volume_Å3_per_atom": 40.98, "magnetic_order": "none", "formation_energy_with_spin_orbit_eV_per_atom": -0.952, "band_gap_with_spin_orbit_eV": 1.17, "least_direct_gap_with_spin_orbit_eV": 1.39, "dimensions_of_bonding": 3, "is_polar": false, "nearest_neighbours_Å": {"Sn–S": 2.35, "Sn–Po": 2.78, "Fr–S": 3.47}, "neighbours": {"Fr1": "4 S (1 at 3.47, 1 at 3.67 and 2 at 3.89 Å) and 2 Po at 3.90 Å [FrS₄, with angles of 63, 91, 100 and 147°]", "Fr2": "5 S (1 at 3.53, 2 at 3.79 and 2 at 3.95 Å) and 2 Po at 3.94 and 3.98 Å", "Sn": "3 S (1 at 2.35 and 2 at 2.51 Å) and 1 Po at 2.78 Å [SnS₃, with angles of 93 and 109°]", "Po": "1 Sn at 2.78 Å", "S1": "2 Sn at 2.51 Å (87° apart) and 4 Fr (2 at 3.79 and 2 at 3.89 Å) [distorted SSn₂Fr₄ trigonal prism]", "S2": "1 Sn at 2.35 Å and 5 Fr at 3.47 to 3.95 Å [SSnFr₅ octahedron, uneven bonds, angles 77 to 104°]"}, "shortest_distances_of_other_pairs_Å": {"Sn–Sn": 3.46, "Po–Po": 3.72}, "lowest_mixture_of_other_formulas": [{"formula": "Fr2SnS3", "space_group": "C2/m", "share_of_atoms": 0.571, "formation_energy_eV_per_atom": -1.114, "structure_is_by_analogy": true}, {"formula": "Fr3SnPo3", "space_group": "C2/c", "share_of_atoms": 0.167, "formation_energy_eV_per_atom": -0.864, "structure_is_by_analogy": true}, {"formula": "Fr2SnPo4", "space_group": "Pnma", "share_of_atoms": 0.167, "formation_energy_eV_per_atom": -0.621, "structure_is_by_analogy": true}, {"formula": "FrSnS2", "space_group": "Pnma", "share_of_atoms": 0.095, "formation_energy_eV_per_atom": -0.978, "structure_is_by_analogy": true}], "energy_above_that_mixture_meV_per_atom": 11}, "structure": {"cell": {"a": 14.476, "b": 7.683, "c": 10.693, "beta": 124.21}, "sites": [["Fr", "4i", 0.0715, 0, 0.3545], ["Fr", "4i", 0.26, 0, 0.1308], ["Sn", "4i", 0.3858, 0, 0.8136], ["Po", "4i", 0.41, 0, 0.573], ["S", "4g", 0, 0.2645, 0], ["S", "4i", 0.2064, 0, 0.7658]], "relaxed_in": "r²SCAN+rVV10", "before_relaxation": {"source": "a guess, made by putting other elements into another crystal's structure, with its cell estimated from like compounds, by learned potentials and a fit to DFT's volumes", "space_group": "C2/m", "cell": {"a": 14.66, "b": 7.75, "c": 10.76, "beta": 124.78}, "sites": [["Fr", "4i", 0.0752, 0, 0.361], ["Fr", "4i", 0.254, 0, 0.1254], ["Sn", "4i", 0.3855, 0, 0.8105], ["Po", "4i", 0.42, 0, 0.5762], ["S", "4g", 0, 0.2616, 0], ["S", "4i", 0.2058, 0, 0.7646]]}}, "notes_on_the_results": {"notes": ["DFT reaches this structure both by itself and after a learned potential has taken the relaxation's first steps. No distortion of lower symmetry was looked for, except any that an order of spins or orbitals brings, so the crystal may be unstable against one.", "Through its 3 S, Sn shares an edge with 1 Sn. That count leaves out Fr and Po.", "The formation energy is relative to bcc Fr (a calculated form, as the solid has never been made), grey Sn, simple cubic Po and orthorhombic S₈.", "The relaxed crystal is itself among the listed phases, one built by analogy with a form of Cs₂SnTeS₂.", "No moments survive from a start with parallel spins.", "The band gap is indirect, from the zone-boundary point k = (1, 0, 0) to Γ. The least direct gap lies at Γ. Here k is in the reciprocal axes of the conventional cell."]}, "run_times": {"relaxation_and_ground_state": ["The learned potential PET-MAD, first guess at the structure, which DFT may not use (12 atoms): 10 s on 4 vCPUs (AMD EPYC).", "Our DFT code, r²SCAN+rVV10 single point, 3 runs (12 atoms): from 51 s (16 k-points) to 3.2 min (18 k-points, spin-polarised) on 4 vCPUs (Intel Xeon), summing to 7.3 min.", "Our DFT code, r²SCAN+rVV10 relaxation, 3 runs (12 atoms): from 53 s (16 k-points, 4 steps) to 5.5 min (18 k-points, 17 steps) on 16 vCPUs (Intel Xeon), summing to 7.7 min.", "Our DFT code, r²SCAN+rVV10 single point with band energies, 2 runs (12 atoms, 24 k-points): 21 s (bands at 20 k-points) and 26 s (bands at 60 k-points) on 16 vCPUs (Intel Xeon).", "Our DFT code, r²SCAN+rVV10 single point with band energies (12 atoms, 24 k-points, bands at 10 k-points): 56 s on 4 vCPUs (Intel Xeon).", "Our DFT code, r²SCAN+rVV10+SOC single point with band energies, 2 runs (12 atoms, 16 k-points): 79 s (bands at 9 k-points) and 14 min (with a search for the band edges over many further k-points) on 16 vCPUs.", "Together these used 6.8 vCPU-hours."]}}